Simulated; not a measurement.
{"formula": "RuCuZn4", "space_group": "Cmmm", "property": "electric field gradients and quadrupole couplings", "method": {"name": "r²SCAN", "program": "dft", "known_error": "In our tests on 74 crystals, 83 quadrupole couplings of various elements lay typically 10% from the measured ones, and within 25% four times in five, though small ones can be far off."}, "notes": ["The gradients are for atoms at rest. Vzz is the tensor's principal value of largest size. A coupling is the size of eQVzz/h, for the isotope's tabulated quadrupole moment Q (Stone, IAEA, INDC(NDS)-0833, 2021). A site's number counts its element's sites in the structure's order."], "caution": "Some of these results are doubtful; see the notes after them.", "values": {"sites": {"Ru": {"Vzz_1e21_V_per_m2": 7.42, "asymmetry": 0.36, "isotope": "101Ru", "quadrupole_coupling_size_MHz": 82.5, "highest_NQR_line_MHz": 24.2}, "Cu": {"Vzz_1e21_V_per_m2": -8.15, "asymmetry": 0.08, "Vzz_axis": "along a (towards a neighbouring Ru)", "isotope": "63Cu", "quadrupole_coupling_size_MHz": 43.3, "highest_NQR_line_MHz": 21.7}, "Zn1": {"Vzz_1e21_V_per_m2": -11.2, "asymmetry": 0.63, "isotope": "67Zn", "quadrupole_coupling_size_MHz": 33.1, "highest_NQR_line_MHz": 9.31}, "Zn2": {"Vzz_1e21_V_per_m2": 8.38, "asymmetry": 0.95, "isotope": "67Zn", "quadrupole_coupling_size_MHz": 24.7, "highest_NQR_line_MHz": 6.6}}}, "structure": {"cell": {"a": 5.39, "b": 8.547, "c": 4.207}, "sites": [["Ru", "2a", 0, 0, 0], ["Cu", "2b", 0.5, 0, 0], ["Zn", "4e", 0.25, 0.25, 0], ["Zn", "4h", 0.2485, 0, 0.5]], "relaxed_in": "r²SCAN", "starting_structure": "a calculated one from the Alexandria database"}, "ground_state": {"method": "r²SCAN", "program": "dft", "energy_above_hull_meV_per_atom": 106, "magnetic_order": "none"}, "notes_on_the_results": {"notes": ["By Löwdin's projections, Cu's d orbitals hold 9.80 electrons, and dxy + dx²−y² − (dxz + dyz)/2 − dz² is +0.04, with z along the axis of Vzz. These counts move charge from anions to cations, so they compare only between sites with like neighbours, and to about 0.03 electron. A positive imbalance makes Vzz more positive, but uneven p orbitals, which aren't counted, often outweigh it.", "At Ru, Zn1 and Zn2, a coarser mesh of k-points may change the gradient by up to a quarter, or by 0.04 × 10²¹ V/m² where it is small.", "Where the asymmetry is near 1, Vzz's sign and axis say little."]}, "run_times": {"this_property": ["r²SCAN single point with electric field gradients (6 atoms, 4,000 k-points): 25 s on 16 vCPUs (Intel Xeon).", "r²SCAN single point with electric field gradients (6 atoms, 1,920 k-points): 62 s on 4 vCPUs (Intel Xeon).", "r²SCAN single point (6 atoms, 864 k-points): 44 s on 4 vCPUs (Intel Xeon).", "Together these used 14 vCPU-minutes."]}}